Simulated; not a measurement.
{"formula": "NpAs2", "space_group": "P4/nmm", "property": "plasma frequency and Fermi velocity", "method": {"name": "r²SCAN", "program": "The DFT code and BoltzTraP2 26.3.1", "known_error": "In our tests on 28 metals, its plasma frequencies missed the measured ones by 13% in the median and were mostly too high, most of all in the magnets Fe and FeSn, at 1.7 and 2.6 times the measured."}, "notes": ["BoltzTraP2 interpolated the bands from 9537 irreducible k-points. The sums over the Fermi surface are at 300 K, without spin–orbit coupling. The plasma frequency is Drude's, unscreened. All electrons are taken to have one mean free path λ, which isn't calculated. Correlations that make electrons heavier are left out.", "In reality an actinide's 5f bands are much changed by spin–orbit coupling and by correlation, which are left out, so these figures are only a rough guide wherever those bands reach the Fermi level.", "These are the figures of the magnetic order that is given, and can change much with that order.", "The remaining notes are on the crystal's structure and ground state.", "A real form can lie above another if it is made at high pressure or temperature. DFT can also misrank two forms, as r²SCAN puts rutile above anatase, and hcp Co above bcc.", "A partly filled 5f shell has several states in r²SCAN, and a calculation can end in one that is up to 0.1 eV per atom above the lowest, with another gap and another ranking of the magnetic orders. In our tests, r²SCAN's volumes for metals with moments on uranium, plutonium or americium ran from 6% too small to 15% too large.", "The ground state's moments on neptunium are the spins alone, without the orbital moments that spin–orbit coupling brings. The real moments on neptunium, and their order, may be quite different, and in many such metals they vanish.", "DFT can miss strong correlation in the 5f bands of neptunium, so the real states at the Fermi level may be quite different.", "r²SCAN can give a metal moments that are too large, or that the real one lacks, and can choose the wrong order."], "structure": {"origin_choice": 2, "cell": {"a": 3.997, "c": 8.256}, "sites": [["Np", "2c", 0.25, 0.25, 0.2848], ["As", "2a", 0.75, 0.25, 0], ["As", "2c", 0.25, 0.25, 0.64]], "relaxed_in": "r²SCAN", "starting_structure": "a measured one from the Crystallography Open Database"}, "values": {"plasma_frequency_eV": 4.11, "rms_fermi_velocity_1e5_m_per_s": 6.22, "resistivity_times_mean_free_path_1e-16_ohm_m2": 21.0, "lowest_plasma_frequency_eV": 0.98, "highest_plasma_frequency_eV": 4.99, "resistivity_times_mean_free_path_along_best_axis_1e-16_ohm_m2": 14.6, "resistivity_times_mean_free_path_along_worst_axis_1e-16_ohm_m2": 176}, "ground_state": {"method": "r²SCAN", "program": "dft", "energy_above_hull_meV_per_atom": 41, "magnetic_order": "antiferromagnetic"}, "notes_on_the_results": {"notes": ["The plasma frequency is 4.99 eV in the ab plane and 0.98 along c, with a root mean square of 4.11. On their own k-mesh, these sums have 0.37 states per eV and atom at the Fermi level.", "The resistivity times λ is 14.6 × 10⁻¹⁶ Ω m² in the ab plane and 176 along c, with a harmonic mean of 21.0.", "The remaining notes are on the crystal's structure and ground state.", "The crystal lies 41 meV per atom above another structure of this formula, one built by analogy with a form of NpSb₂, in space group P2_1.", "Spin–orbit coupling takes the ground state's density of states at the Fermi level from 0.39 to 0.54 per eV per atom."]}, "run_times": {"this_property": ["r²SCAN single point with band energies, 33 runs (12 atoms, 324 k-points, spin-polarised): from 44 s (bands at 40 k-points) to 4.5 min (bands at 635 k-points) on 16 vCPUs, summing to 62 min.", "BoltzTraP2, band interpolation and Boltzmann transport, 5 runs (12 atoms, 20 bands): from 6 s (40 irreducible k-points) to 19 s (1,309 irreducible k-points) on 4 vCPUs (AMD EPYC), summing to 52 s.", "BoltzTraP2, band interpolation and Boltzmann transport, 2 runs (12 atoms, 20 bands): 1.7 min (3,456 irreducible k-points) and 7.8 min (9,537 irreducible k-points) on 32 vCPUs (AMD EPYC).", "Together these used 22 vCPU-hours."]}}